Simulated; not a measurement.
{"material": "amorphous Mg₀.₆Ga₀.₄O₁.₂ on GaSb", "family": "amorphous insulators on silicon, germanium and other cubic channels", "design": {"channel": "GaSb", "host": "Mg", "guest": "Ga", "share": 0.4, "nitrogen": 0}, "what": "one cell of amorphous Mg₀.₆Ga₀.₄O₁.₂", "formula": "Ga24Mg36O72", "method": "Quenched from the melt with the learned potential PET-MAD, which also gave the vibrations, and relaxed with its cell in r²SCAN (our DFT code). The gap with vibrations is from one snapshot, so its difference from the gap at rest is noisy. A gap is at Γ. It passes over one filled level for every 20 anions, and up to as many empty ones that are spread over fewer than ten atoms. The optical permittivity is from r²SCAN in VASP.", "check_against_measurements": {"summary": "This method failed its check, against internal photoemission from one group on 12 channels and photoemission from seven groups on silicon. Between channels, a change in the insulator's conduction edge over the channel's valence edge was 0.68 eV off (root mean square), where 0.5 was allowed and predicting no change gives 0.70. A change of insulator was 0.69 eV off for electrons, against 0.64, and 0.87 for holes, against 0.92. Without silica, both were about twice as far off as predicting no change. Against internal photoemission, the conduction edges of insulators other than silica lay 0.5 eV too low on silicon, on average, and 0.5 eV too high on germanium. Barriers for holes were 0.7 eV too high on average, and Al₂O₃'s and HfO₂'s on silicon 0.9 to 2.3 eV too high. Nine of the alloy channels weren't compared, SiGe among them. The channel's gap, which the barrier for electrons subtracts, is unchecked, as are the density, the permittivity and the bonds.", "properties": {}}, "caveats": ["By our own rule, a cell is partly crystallised if its cations' strongest Bragg peak is over half a perfect crystal's. Glassy ones have 0.15 to 0.4 of it, and some lie between.", "The hybrid's gaps of these glasses can miss those of real films by about 2 eV either way. Silica's is 9.9 eV against a measured 8.9 (Afanas'ev and Stesmans, 2000)."], "quench_ps": 14.1, "partly_crystallised": false, "density_g_cm3": 3.823, "optical_permittivity_zz": 3.07, "gap_ev": {"r2scan": 2.942, "hse06": 4.009, "dielectric_dependent_pbe0": 5.473, "dielectric_dependent_pbe0_with_vibrations": 5.229}, "cations": {"Ga": {"anions_around": 4.208, "median_bond_angstrom": 1.865}, "Mg": {"anions_around": 4.556, "median_bond_angstrom": 2.022}}, "largest_force_left_ev_angstrom": 0.035, "structure_from_learned_potential": {"lattice_angstrom": [[11.699, 0.0, 0.0], [0.0, 11.699, 0.0], [0.0, 0.0, 11.699]], "sites_fractional": [["Mg", 0.4849, 0.3164, 0.4784], ["Ga", 0.5458, 0.3646, 0.7953], ["O", 0.1809, 0.2512, 0.6954], ["O", 0.7973, 0.2725, 0.374], ["O", 0.599, 0.8814, 0.1747], ["O", 0.318, 0.3256, 0.5112], ["Mg", 0.0071, 0.3148, 0.6825], ["Mg", 0.3424, 0.3114, 0.6817], ["Ga", 0.4426, 0.2423, 0.968], ["O", 0.1021, 0.1659, 0.946], ["O", 0.5621, 0.1067, 0.9716], ["Ga", 0.9224, 0.7616, 0.8806], ["O", 0.5614, 0.7268, 0.7457], ["Mg", 0.4195, 0.7632, 0.5189], ["O", 0.852, 0.1877, 0.0177], ["O", 0.242, 0.021, 0.795], ["Mg", 0.2059, 0.1942, 0.5229], ["O", 0.0129, 0.2176, 0.532], ["Ga", 0.1458, 0.7307, 0.4692], ["O", 0.1996, 0.9682, 0.2025], ["O", 0.9638, 0.6954, 0.7334], ["O", 0.9327, 0.3785, 0.8433], ["O", 0.8205, 0.5562, 0.4211], ["Ga", 0.5818, 0.506, 0.5888], ["O", 0.7051, 0.4417, 0.2093], ["O", 0.9811, 0.2124, 0.2396], ["O", 0.8886, 0.0476, 0.393], ["Mg", 0.4881, 0.5508, 0.3338], ["Mg", 0.7307, 0.701, 0.4182], ["O", 0.9844, 0.4743, 0.6305], ["Mg", 0.7165, 0.7094, 0.7088], ["Mg", 0.2732, 0.9698, 0.3895], ["Ga", 0.4969, 0.8654, 0.7448], ["O", 0.5842, 0.4541, 0.4374], ["O", 0.3225, 0.5377, 0.3647], ["Ga", 0.7734, 0.8473, 0.169], ["Mg", 0.602, 0.8955, 0.348], ["Ga", 0.5734, 0.3521, 0.175], ["Mg", 0.3326, 0.3792, 0.2581], ["Mg", 0.8727, 0.0247, 0.9591], ["O", 0.2088, 0.2269, 0.1983], ["O", 0.4825, 0.8921, 0.903], ["Mg", 0.9661, 0.5379, 0.3435], ["Ga", 0.2511, 0.9293, 0.652], ["O", 0.3358, 0.1383, 0.0106], ["Mg", 0.6376, 0.1422, 0.7384], ["Ga", 0.8542, 0.0769, 0.7106], ["Ga", 0.0785, 0.5795, 0.6993], ["O", 0.3825, 0.7809, 0.1413], ["Mg", 0.3127, 0.0912, 0.167], ["O", 0.3188, 0.3736, 0.9639], ["Mg", 0.4317, 0.613, 0.7479], ["O", 0.6626, 0.2175, 0.152], ["O", 0.5226, 0.3676, 0.6387], ["Ga", 0.7918, 0.541, 0.1296], ["O", 0.9982, 0.67, 0.9811], ["O", 0.3621, 0.8196, 0.6768], ["O", 0.9346, 0.8489, 0.1913], ["O", 0.8129, 0.7415, 0.576], ["O", 0.3048, 0.0414, 0.5545], ["O", 0.9389, 0.9775, 0.6235], ["Mg", 0.6858, 0.2287, 0.9807], ["O", 0.5657, 0.6951, 0.3228], ["Ga", 0.9639, 0.8192, 0.6219], ["Mg", 0.8196, 0.2142, 0.1983], ["Mg", 0.2998, 0.5061, 0.537], ["Ga", 0.9526, 0.2667, 0.3939], ["Ga", 0.2699, 0.4785, 0.8599], ["O", 0.5271, 0.8858, 0.4943], ["O", 0.974, 0.1626, 0.7712], ["Mg", 0.409, 0.047, 0.8716], ["Ga", 0.2109, 0.588, 0.2625], ["O", 0.7501, 0.6959, 0.1128], ["O", 0.4422, 0.2385, 0.8064], ["O", 0.1339, 0.07, 0.4135], ["O", 0.0467, 0.3605, 0.0458], ["O", 0.1694, 0.6918, 0.1445], ["Mg", 0.7756, 0.4341, 0.8152], ["Mg", 0.1728, 0.6665, 0.9692], ["O", 0.2753, 0.8101, 0.4406], ["O", 0.6478, 0.0581, 0.314], ["O", 0.7567, 0.0385, 0.8288], ["Mg", 0.9852, 0.498, 0.9597], ["Ga", 0.6859, 0.6605, 0.9661], ["Ga", 0.531, 0.742, 0.1745], ["Mg", 0.8589, 0.5717, 0.5835], ["O", 0.2285, 0.8274, 0.9698], ["O", 0.4547, 0.601, 0.571], ["O", 0.3339, 0.6154, 0.9173], ["Mg", 0.6283, 0.0487, 0.1413], ["Mg", 0.0947, 0.0927, 0.2503], ["O", 0.7592, 0.8345, 0.3326], ["O", 0.7553, 0.9637, 0.0578], ["Ga", 0.1367, 0.1408, 0.7958], ["O", 0.397, 0.0437, 0.2991], ["Mg", 0.2071, 0.2651, 0.0286], ["O", 0.1231, 0.5393, 0.85], ["O", 0.3167, 0.4747, 0.7135], ["Mg", 0.7362, 0.1252, 0.4487], ["Mg", 0.9981, 0.7037, 0.1491], ["O", 0.7766, 0.5234, 0.9664], ["O", 0.7182, 0.534, 0.6724], ["O", 0.5417, 0.6657, 0.0284], ["Mg", 0.461, 0.507, 0.0081], ["O", 0.7631, 0.7551, 0.8665], ["Mg", 0.6407, 0.9595, 0.9265], ["O", 0.6838, 0.2922, 0.8203], ["Mg", 0.1346, 0.9014, 0.8557], ["Ga", 0.237, 0.8365, 0.131], ["O", 0.9734, 0.9077, 0.8938], ["O", 0.5486, 0.3472, 0.0125], ["Mg", 0.4757, 0.0279, 0.5604], ["Mg", 0.4005, 0.7647, 0.9719], ["O", 0.5445, 0.1622, 0.4912], ["O", 0.463, 0.4739, 0.1816], ["O", 0.1196, 0.8536, 0.6893], ["O", 0.5306, 0.5086, 0.8444], ["O", 0.0911, 0.6435, 0.3486], ["O", 0.0184, 0.8252, 0.4726], ["O", 0.2006, 0.4536, 0.1852], ["O", 0.0378, 0.3916, 0.3522], ["Ga", 0.9692, 0.2581, 0.9416], ["Ga", 0.5136, 0.1352, 0.3394], ["O", 0.5162, 0.0215, 0.7232], ["Mg", 0.9135, 0.8855, 0.3529], ["Ga", 0.0003, 0.0561, 0.4993], ["O", 0.4749, 0.2835, 0.2939], ["O", 0.1755, 0.6217, 0.5825], ["Ga", 0.083, 0.3455, 0.2037], ["O", 0.9373, 0.5474, 0.1782], ["Mg", 0.7323, 0.4243, 0.3724], ["O", 0.7521, 0.1414, 0.6147]]}, "structure_after_r2scan": {"lattice_angstrom": [[11.761, 0.203, -0.13], [0.203, 11.688, 0.093], [-0.13, 0.093, 11.698]], "sites_fractional": [["Mg", 0.4837, 0.3165, 0.4797], ["Ga", 0.5401, 0.3631, 0.7951], ["O", 0.1788, 0.2524, 0.6941], ["O", 0.7967, 0.2727, 0.3728], ["O", 0.597, 0.8835, 0.1747], ["O", 0.3167, 0.3258, 0.5122], ["Mg", 0.0064, 0.3158, 0.679], ["Mg", 0.3363, 0.31, 0.6812], ["Ga", 0.4374, 0.2447, 0.97], ["O", 0.1015, 0.1688, 0.9443], ["O", 0.5588, 0.108, 0.9719], ["Ga", 0.925, 0.7642, 0.8814], ["O", 0.5651, 0.7252, 0.7501], ["Mg", 0.4189, 0.7645, 0.523], ["O", 0.8512, 0.19, 0.0156], ["O", 0.2424, 0.0211, 0.7984], ["Mg", 0.2024, 0.1952, 0.5212], ["O", 0.0115, 0.2134, 0.532], ["Ga", 0.1466, 0.7313, 0.4693], ["O", 0.2, 0.965, 0.2037], ["O", 0.9708, 0.7005, 0.7368], ["O", 0.9289, 0.3803, 0.8389], ["O", 0.8205, 0.5524, 0.4206], ["Ga", 0.5839, 0.5023, 0.5874], ["O", 0.7165, 0.4305, 0.2015], ["O", 0.9775, 0.2143, 0.2371], ["O", 0.8895, 0.0471, 0.3908], ["Mg", 0.4889, 0.5559, 0.3326], ["Mg", 0.7325, 0.7001, 0.4164], ["O", 0.9912, 0.4779, 0.6282], ["Mg", 0.7179, 0.7097, 0.706], ["Mg", 0.2723, 0.9687, 0.3912], ["Ga", 0.4973, 0.8647, 0.7501], ["O", 0.5844, 0.4523, 0.4359], ["O", 0.3272, 0.5365, 0.3645], ["Ga", 0.772, 0.8469, 0.169], ["Mg", 0.5999, 0.8953, 0.3481], ["Ga", 0.5765, 0.3507, 0.1734], ["Mg", 0.3413, 0.3877, 0.2552], ["Mg", 0.8695, 0.0246, 0.9616], ["O", 0.201, 0.2198, 0.1955], ["O", 0.4814, 0.893, 0.9059], ["Mg", 0.9687, 0.5347, 0.3504], ["Ga", 0.2507, 0.9307, 0.6568], ["O", 0.336, 0.1384, 0.013], ["Mg", 0.637, 0.146, 0.7268], ["Ga", 0.8549, 0.0804, 0.7102], ["Ga", 0.082, 0.5811, 0.6989], ["O", 0.3847, 0.7757, 0.1422], ["Mg", 0.3088, 0.0876, 0.1677], ["O", 0.314, 0.3703, 0.9676], ["Mg", 0.4343, 0.615, 0.7468], ["O", 0.6629, 0.2141, 0.15], ["O", 0.5252, 0.3656, 0.6375], ["Ga", 0.7963, 0.5401, 0.1287], ["O", 0.9992, 0.6668, 0.9834], ["O", 0.3644, 0.8187, 0.6805], ["O", 0.9327, 0.8479, 0.1911], ["O", 0.8141, 0.7377, 0.5752], ["O", 0.3027, 0.0395, 0.557], ["O", 0.9336, 0.9765, 0.6227], ["Mg", 0.6821, 0.224, 0.9781], ["O", 0.5745, 0.6922, 0.32], ["Ga", 0.9647, 0.8198, 0.6225], ["Mg", 0.818, 0.2318, 0.1929], ["Mg", 0.3028, 0.5073, 0.538], ["Ga", 0.952, 0.2626, 0.3911], ["Ga", 0.2744, 0.4794, 0.8608], ["O", 0.5245, 0.8826, 0.493], ["O", 0.9749, 0.1633, 0.7664], ["Mg", 0.4089, 0.0505, 0.8742], ["Ga", 0.208, 0.5851, 0.2662], ["O", 0.7506, 0.6967, 0.112], ["O", 0.4371, 0.2408, 0.8076], ["O", 0.131, 0.0676, 0.413], ["O", 0.042, 0.3623, 0.0463], ["O", 0.1696, 0.6912, 0.1481], ["Mg", 0.7672, 0.4331, 0.8184], ["Mg", 0.1738, 0.6641, 0.9737], ["O", 0.2741, 0.8078, 0.4407], ["O", 0.6426, 0.057, 0.3165], ["O", 0.7571, 0.0434, 0.827], ["Mg", 0.9868, 0.4982, 0.9503], ["Ga", 0.6889, 0.6673, 0.963], ["Ga", 0.5368, 0.7429, 0.1712], ["Mg", 0.8575, 0.5676, 0.5829], ["O", 0.227, 0.8246, 0.9718], ["O", 0.4563, 0.6014, 0.5725], ["O", 0.3363, 0.6138, 0.9204], ["Mg", 0.6271, 0.0493, 0.1416], ["Mg", 0.0921, 0.0913, 0.2484], ["O", 0.7599, 0.8346, 0.3324], ["O", 0.7519, 0.9631, 0.0554], ["Ga", 0.1357, 0.143, 0.7954], ["O", 0.3926, 0.0451, 0.3048], ["Mg", 0.2032, 0.2643, 0.0289], ["O", 0.1259, 0.5386, 0.8503], ["O", 0.3211, 0.4742, 0.7153], ["Mg", 0.7399, 0.1245, 0.4437], ["Mg", 0.9978, 0.7018, 0.1507], ["O", 0.7773, 0.526, 0.9656], ["O", 0.7188, 0.5328, 0.6705], ["O", 0.546, 0.6693, 0.0243], ["Mg", 0.4703, 0.5134, 0.0068], ["O", 0.7671, 0.7574, 0.863], ["Mg", 0.64, 0.9652, 0.9211], ["O", 0.6803, 0.2906, 0.82], ["Mg", 0.1328, 0.9041, 0.857], ["Ga", 0.238, 0.8329, 0.1335], ["O", 0.9733, 0.909, 0.8968], ["O", 0.5445, 0.3472, 0.0118], ["Mg", 0.4732, 0.0243, 0.5611], ["Mg", 0.398, 0.7662, 0.972], ["O", 0.5372, 0.1595, 0.4954], ["O", 0.4703, 0.4794, 0.1809], ["O", 0.1209, 0.859, 0.691], ["O", 0.5328, 0.5075, 0.8431], ["O", 0.0909, 0.6402, 0.3535], ["O", 0.0177, 0.8258, 0.4743], ["O", 0.1991, 0.4508, 0.19], ["O", 0.0396, 0.3851, 0.3547], ["Ga", 0.9663, 0.2603, 0.9421], ["Ga", 0.5087, 0.1344, 0.3428], ["O", 0.5207, 0.0197, 0.7243], ["Mg", 0.912, 0.8858, 0.3516], ["Ga", 0.0005, 0.0519, 0.4999], ["O", 0.477, 0.2844, 0.2912], ["O", 0.179, 0.6239, 0.5858], ["Ga", 0.0828, 0.344, 0.205], ["O", 0.9381, 0.549, 0.186], ["Mg", 0.732, 0.4257, 0.3699], ["O", 0.7527, 0.1458, 0.6095]]}, "run_times": ["r²SCAN and HSE06 on the channel's crystal in our DFT code (8 atoms): 64 s on 16 vCPUs (AMD EPYC).", "melt, quench and vibrations of the glass with PET-MAD, 6 runs (132 atoms): 2,598 to 3,046 s each on 4 vCPUs (AMD EPYC).", "r²SCAN relaxation of the glass in our DFT code, 6 runs (132 atoms): 172 to 951 s each on 16 vCPUs (AMD EPYC, Intel Xeon).", "levels of the glass in our DFT code, once with HSE06 and twice with dielectric-dependent PBE0, 6 runs (132 atoms): 370 to 1,791 s each on 16 vCPUs (AMD EPYC, Intel Xeon).", "melt and quench of the insulator on the channel with PET-MAD, 10 runs (298 atoms): 902 to 1,756 s each on 16 vCPUs (AMD EPYC, Intel Xeon).", "r²SCAN relaxation of the stack in our DFT code, 10 runs (298 atoms): 430 to 1,107 s each on 16 vCPUs (AMD EPYC, Intel Xeon)."]}